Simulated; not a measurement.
{"formula": "Ag3Au5", "space_group": "Pmm2", "property": "relaxed structure and formation energy", "method": {"name": "r²SCAN", "program": "dft", "known_error": "On alloys and other crystals with few anions or none in our tests, it missed measured formation enthalpies by 0.05 eV per atom and volumes by 1.5% on average. Its competing phases and elements may have used any of our builds. Put on one zero, their energies agreed within 0.13 meV per atom in nine of ten, but about one magnetic run in fifty ended in another state."}, "notes": ["A learned potential took the relaxation's first steps, and DFT finished it. No distortion of lower symmetry was looked for, except any that an order of spins or orbitals brings, so the crystal may be unstable against one.", "The values with spin–orbit coupling rest on a further run, with no atom moved. All the others leave it out.", "The hull is built from a list of measured and predicted phases of these elements, in the same method. Most of those were relaxed by a learned potential and then loosely by DFT, which in a few left the potential's cell as it was.", "In our tests the cohesive energies of 22 transition metals missed by 0.4 eV per atom on average, and a compound carries its elements' errors in proportion.", "The states at the Fermi level are averaged over about 0.1 eV.", "A label such as Ag1 counts that element's sites, in the structure's order.", "The formation energy is relative to fcc Ag and fcc Au."], "structure": {"cell": {"a": 4.139, "b": 5.795, "c": 5.807}, "sites": [["Ag", "1a", 0, 0, 0], ["Ag", "2h", 0.5, 0.2495, 0.2495], ["Au", "1a", 0, 0, 0.4971], ["Au", "1b", 0, 0.5, 0.4961], ["Au", "1b", 0, 0.5, 1.0001], ["Au", "2h", 0.5, 0.2488, 0.7514]], "relaxed_in": "r²SCAN", "before_relaxation": {"source": "a calculated one from the Alexandria database", "space_group": "Pmm2", "cell": {"a": 4.055, "b": 5.957, "c": 5.956}, "sites": [["Ag", "1a", 0, 0, 0], ["Ag", "2h", 0.5, 0.2495, 0.2487], ["Au", "1a", 0, 0, 0.4973], ["Au", "1b", 0, 0.5, 0.4957], ["Au", "1b", 0, 0.5, 0.9995], ["Au", "2h", 0.5, 0.2489, 0.7505]]}}, "values": {"formation_energy_eV_per_atom": -0.06, "energy_above_hull_meV_per_atom": 9, "cohesive_energy_eV_per_atom": 3.27, "band_gap_eV": 0.0, "states_at_fermi_level_per_eV_per_atom": 0.28, "unenhanced_sommerfeld_coefficient_mJ_per_K2_per_mol_of_atoms": 0.67, "density_g_per_cm3": 15.6, "volume_Å3_per_atom": 17.41, "magnetic_order": "none", "formation_energy_with_spin_orbit_eV_per_atom": -0.057, "band_gap_with_spin_orbit_eV": 0.0, "states_at_fermi_level_with_spin_orbit_per_eV_per_atom": 0.29, "dimensions_of_bonding": 3, "is_polar": true, "nearest_neighbours_Å": {"Au–Au": 2.88, "Ag–Ag": 2.89, "Ag–Au": 2.89}, "neighbours": {"Ag1": "8 Au at 2.89 to 2.92 Å and 4 Ag at 2.91 Å [cuboctahedron]", "Ag2": "4 Ag (1 at 2.89, 1 at 2.90 and 2 at 2.91 Å) and 8 Au (1 at 2.89 and 7 at 2.91 Å) [cuboctahedron]", "Au1": "6 Ag (1 at 2.89, 4 at 2.91 and 1 at 2.92 Å) and 6 Au (2 at 2.90 and 4 at 2.92 Å) [cuboctahedron]", "Au2": "8 Au (1 at 2.88, 2 at 2.90 and 5 at 2.93 Å) and 4 Ag at 2.91 Å [cuboctahedron]", "Au3": "6 Au (1 at 2.88, 4 at 2.91 and 1 at 2.93 Å) and 6 Ag (2 at 2.90 and 4 at 2.91 Å) [cuboctahedron]", "Au4": "8 Au at 2.88 to 2.93 Å and 4 Ag (1 at 2.89 and 3 at 2.91 Å) [cuboctahedron]"}, "lowest_mixture_of_other_formulas": [{"formula": "Ag2Au3", "space_group": "P4/m", "share_of_atoms": 0.833, "formation_energy_eV_per_atom": -0.071, "structure_is_from": "OQMD"}, {"formula": "AgAu3", "space_group": "Pm-3m", "share_of_atoms": 0.167, "formation_energy_eV_per_atom": -0.06, "structure_is_from": "the Materials Project"}], "energy_above_that_mixture_meV_per_atom": 9}, "notes_on_the_results": {"notes": ["Another structure of this formula, one from Alexandria in space group Cmmm, lies 9 meV per atom below the crystal. That structure has a formation energy of −0.069 eV per atom and 17.4 Å³ per atom, and is listed with 8 atoms in its primitive cell. On its own mesh of k-points, that structure's gap is zero in r²SCAN.", "No lower state came from starting with parallel spins.", "Its electrons could fill whole bands, but these overlap the next by at least 1.55 eV."]}, "run_times": {"relaxation_and_ground_state": ["The learned potential PET-MAD, first guess at the structure, which DFT may not use (8 atoms): 14 s on 4 vCPUs (AMD EPYC).", "r²SCAN single point, 5 runs (8 atoms): from 17 s (250 k-points, light settings) to 40 s (250 k-points, spin-polarised, light settings) on 4 vCPUs (Intel Xeon), summing to 2.4 min.", "r²SCAN relaxation, 2 runs (8 atoms): 14 s (280 k-points, 5 steps) and 18 s (576 k-points, 4 steps) on 16 vCPUs (Intel Xeon).", "r²SCAN single point with band energies (8 atoms, 300 k-points, bands at 266 k-points): 30 s on 16 vCPUs (Intel Xeon).", "r²SCAN single point with density of states (8 atoms, 128 k-points, 1,024-point k-mesh for the density of states): 42 s on 4 vCPUs (Intel Xeon).", "r²SCAN+SOC single point with density of states (8 atoms, 128 k-points, 1,024-point k-mesh for the density of states): 54 s on 16 vCPUs (Intel Xeon).", "Together these used 44 vCPU-minutes."]}}